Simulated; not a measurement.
{"formula": "Ba2GdInSe5", "space_group": "Cmc2_1", "property": "a calculation that gave no result", "of": {"calculation": "magnetocrystalline anisotropy", "settings": {"functional": "r2SCAN", "self-consistent": true}}, "method": {"name": "magnetocrystalline anisotropy, for the crystal as relaxed in r²SCAN+rVV10", "program": "dft"}, "notes": ["The remaining notes are on the crystal's structure and ground state.", "The gap in r²SCAN+rVV10 is typically 20 to 30% too narrow, by our tests.", "r²SCAN+rVV10 can choose the wrong magnetic order, or give one to a crystal that really has none."], "structure": {"cell": {"a": 4.289, "b": 18.856, "c": 13.31}, "sites": [["Ba", "4a", 0, 0.1169, 0], ["Ba", "4a", 0, 0.1318, 0.3677], ["Gd", "4a", 0, 0.2106, 0.6645], ["In", "4a", 0, 0.4483, 0.2447], ["Se", "4a", 0, 0.049, 0.6316], ["Se", "4a", 0, 0.291, 0.0228], ["Se", "4a", 0, 0.3136, 0.3144], ["Se", "4a", 0, 0.3576, 0.6813], ["Se", "4a", 0, 0.4949, 0.9164]], "relaxed_in": "r²SCAN+rVV10", "starting_structure": "a measured one from the Crystallography Open Database"}, "ground_state": {"method": "r²SCAN+rVV10", "program": "dft", "energy_above_hull_meV_per_atom": 0, "magnetic_order": "antiferromagnetic"}, "notes_on_the_results": {"notes": ["The anisotropy is not settled, since the spins' response to spin–orbit coupling comes out unstable. An unstable response may be the method's fault, or the calculated collinear order may be no minimum."]}, "run_times": {"this_calculation": ["r²SCAN single point with force-theorem magnetic anisotropy, stopped by an error, 3 runs (36 atoms, 12 k-points, spin-polarised): 8.4 to 13 min each on 16 vCPUs (AMD EPYC), summing to 30 min."]}}